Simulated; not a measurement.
{"formula": "LiBeSb", "space_group": "P6_3mc", "property": "phonon spectrum", "method": {"name": "harmonic phonons by finite displacements in r²SCAN", "program": "The DFT code for the forces and phonopy 4.13 for the interpolation, with our own scripts for the force constants and sums", "known_error": "In our tests of r²SCAN on insulators without moments, the highest optical frequency at Γ, without any longitudinal shift, was typically 1.3% from the measured one (91 crystals) and the entropy at 298 K 1.2% (62), with nine in ten within about 6 and 4%, but one soft polar mode was 30% too low."}, "notes": ["The force constants are from frozen waves at 8 distinct wavevectors, on a superlattice that is at least 13 Å across.", "The LO–TO splitting is from Born charges and ε∞ found by perturbation theory with r²SCAN.", "The optical frequencies at Γ are without the shift of the longitudinal modes.", "The sums over the modes are given whether or not the crystal survives to each temperature, and leave out anharmonicity and thermal expansion.", "An instability between the calculated wavevectors could be missed, as could a weak one to a uniform strain.", "The Debye temperature is that of a Debye spectrum with the same mean frequency, and can lie far from the usual one, which rests on the sound waves.", "The dispersion's lines are in the reciprocal axes of the conventional cell, and run from Γ up to the wave that doubles the primitive cell. A point with * is interpolated, which is least sure for the lowest branches, and can make a real mode imaginary. At ζ = 0 the longitudinal modes have their shift for that direction.", "The values leave out spin–orbit coupling.", "The remaining notes are on the crystal's structure and ground state.", "A real form can lie above another if it is made at high pressure or temperature. DFT can also misrank two forms, as r²SCAN puts rutile above anatase, and hcp Co above bcc.", "With spin–orbit coupling a gap in r²SCAN is usually too narrow, so it needn't be nearer the real one than the gap without."], "caution": "The crystal's structure or ground state is in some doubt; see the notes after the results.", "values": {"has_imaginary_modes": false, "highest_frequency_cm-1": 503, "optical_frequencies_at_gamma_cm-1": [96, 96, 152, 221, 254, 254, 274, 274, 297, 375, 428, 441, 441, 457, 457], "highest_longitudinal_frequency_at_gamma_cm-1": 461, "frequencies_at_zone_boundary_cm-1": {"A": [68, 68, 68, 68, 114, 114, 266, 266, 266, 266, 277, 277, 410, 410, 451, 451, 451, 451], "M": [77, 107, 108, 121, 125, 142, 208, 249, 250, 256, 262, 281, 387, 389, 431, 455, 466, 500], "L": [97, 97, 101, 101, 139, 139, 230, 230, 253, 253, 270, 270, 383, 383, 440, 440, 498, 498]}, "dispersion_cm-1": {"(ζ, 0, 0)": {"ζ = 0": [0, 0, 0, 96, 96, 152, 221, 254, 254, 274, 297, 326, 375, 428, 441, 441, 457, 461], "ζ = 1/8*": [35, 37, 60, 100, 106, 148, 219, 252, 255, 271, 291, 313, 381, 407, 441, 452, 453, 463], "ζ = 1/4": [60, 70, 106, 107, 123, 139, 214, 250, 255, 265, 274, 291, 383, 390, 435, 451, 461, 479], "ζ = 3/8*": [73, 96, 109, 121, 130, 135, 210, 249, 251, 258, 265, 281, 381, 392, 431, 453, 465, 494], "ζ = 1/2": [77, 107, 108, 121, 125, 142, 208, 249, 250, 256, 262, 281, 387, 389, 431, 455, 466, 500]}, "(ζ, ζ, 0)": {"ζ = 0": [0, 0, 0, 96, 96, 152, 221, 254, 254, 274, 297, 326, 375, 428, 441, 441, 457, 461], "ζ = 1/6*": [78, 79, 109, 116, 121, 136, 212, 252, 252, 264, 270, 286, 382, 390, 441, 448, 466, 468], "ζ = 1/4": [105, 107, 120, 123, 128, 131, 209, 247, 252, 257, 267, 272, 383, 391, 435, 448, 463, 465], "ζ = 1/3*": [116, 121, 121, 124, 124, 135, 209, 247, 253, 253, 266, 266, 387, 387, 431, 452, 452, 460], "ζ = 1/2": [77, 107, 108, 121, 125, 142, 208, 249, 250, 256, 262, 281, 387, 389, 431, 455, 466, 500]}, "(0, 0, ζ)": {"ζ = 0": [0, 0, 0, 96, 96, 152, 254, 254, 258, 274, 274, 297, 388, 428, 441, 441, 457, 457], "ζ = 1/8*": [19, 19, 33, 94, 94, 150, 255, 255, 260, 273, 273, 296, 390, 426, 442, 442, 457, 457], "ζ = 1/4*": [38, 38, 64, 88, 88, 143, 258, 258, 264, 272, 272, 291, 395, 423, 444, 444, 456, 456], "ζ = 3/8*": [54, 54, 80, 80, 91, 131, 262, 262, 269, 269, 270, 285, 402, 417, 448, 448, 454, 454], "ζ = 1/2": [68, 68, 68, 68, 114, 114, 266, 266, 266, 266, 277, 277, 410, 410, 451, 451, 451, 451]}}, "density_of_states": {"bin_width_cm-1": 40, "percent_of_modes": [0, 3, 18, 12, 0, 7, 24, 3, 0, 11, 4, 15, 3]}, "mean_frequency_cm-1": 266, "mean_frequency_by_element_cm-1": {"Li": 267, "Be": 409, "Sb": 122}, "debye_temperature_of_the_mean_frequency_K": 510, "widest_gap_cm-1": 56, "branch_groups": [{"branches": 6, "range_cm-1": [0, 152], "kinetic_energy_percent": {"Sb": 94}}, {"branches": 6, "range_cm-1": [208, 326], "kinetic_energy_percent": {"Li": 86}}, {"branches": 6, "range_cm-1": [375, 503], "kinetic_energy_percent": {"Be": 87, "Li": 11}}], "zero_point_energy_meV_per_atom": 49.4, "vibrational_free_energy_meV_per_atom": {"50 K": 49, "100 K": 47, "200 K": 35, "298 K": 13, "600 K": -91, "1000 K": -288}, "vibrational_entropy_J_per_K_mol_atoms": {"50 K": 1.9, "100 K": 6.8, "200 K": 16.8, "298 K": 24.7, "600 K": 40.7, "1000 K": 53.1}, "isochoric_heat_capacity_J_per_K_mol_atoms": {"50 K": 4.3, "100 K": 10.5, "200 K": 18.1, "298 K": 21.3, "600 K": 23.9, "1000 K": 24.6}, "isochoric_specific_heat_at_298_K_J_per_g_K": 0.464, "mean_on_site_force_constant_N_per_m": {"Li": 31, "Be": 92, "Sb": 130}, "rms_displacement_along_one_axis_at_298_K_Å": {"Li": 0.143, "Be": 0.097, "Sb": 0.078}, "rms_displacement_along_one_axis_at_0_K_Å": {"Li": 0.099, "Be": 0.071, "Sb": 0.036}, "rms_displacement_by_axis_at_298_K_Å": {"Li": {"c": 0.156, "perpendicular to c": 0.136}, "Be": {"c": 0.103, "perpendicular to c": 0.095}, "Sb": {"c": 0.076, "perpendicular to c": 0.079}}}, "structure": {"cell": {"a": 4.162, "c": 6.768}, "sites": [["Li", "2a", 0, 0, 0], ["Be", "2b", "1/3", "2/3", 0.1484], ["Sb", "2b", "1/3", "2/3", 0.7649]], "relaxed_in": "r²SCAN", "starting_structure": "a measured one from the Crystallography Open Database"}, "ground_state": {"method": "r²SCAN", "program": "dft", "energy_above_hull_meV_per_atom": 15, "magnetic_order": "none"}, "notes_on_the_results": {"notes": ["The zone's boundary is listed only where a wave doubles the cell. The softest mode there has 91% of its kinetic energy on Sb, and moves the atoms mostly perpendicular to c. Sb moves furthest.", "The remaining notes are on the crystal's structure and ground state.", "The crystal lies 15 meV per atom above another structure of this formula, one from the Materials Project in space group F-43m.", "Without spin–orbit coupling, a narrow gap in r²SCAN of a compound of Sb, Te, Hg or Tl can be too wide as well as too narrow."]}, "run_times": {"this_property": ["r²SCAN single point, 7 runs (6 atoms, 384 k-points): 8 to 18 s each on 4 vCPUs (AMD EPYC), summing to 1.9 min.", "r²SCAN single point, 37 runs: from 7 s (12 atoms, 192 k-points) to 25 s (24 atoms, 96 k-points) on 16 vCPUs, summing to 8.7 min.", "r²SCAN DFPT permittivity and Born charges with their ground state (6 atoms, 320 k-points, 847-point k-mesh for the density and further k-points of its own for the field's response): 37 s on 4 vCPUs (AMD EPYC).", "phonopy, phonon spectrum and thermal properties from given force constants (6 atoms): 2 s on 4 vCPUs (AMD EPYC).", "phonopy, phonon density of states from given force constants (6 atoms): 2 s on 4 vCPUs (AMD EPYC).", "phonopy, phonon dispersion from given force constants (6 atoms): 2 s on 4 vCPUs (AMD EPYC).", "Together these used 2.5 vCPU-hours."]}}